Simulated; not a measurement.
{"formula": "BaSrTi2N4", "space_group": "P4mm", "property": "Seebeck coefficient against doping and temperature", "of": {"carriers": "holes"}, "method": {"name": "Boltzmann equation at a constant relaxation time, on r²SCAN's bands with spin–orbit coupling", "program": "The DFT code and BoltzTraP2 26.3.1", "known_error": "In our only tests with gaps over 1 eV in r²SCAN, on three oxides and TiCoSb, whose gaps reach 2.2 eV, it fell short of all 14 measured coefficients, typically by a third."}, "notes": ["BoltzTraP2 interpolated the bands from 298 k-points that symmetry leaves distinct, and misses further points near the edges by about 1 meV.", "Each mass is that of one parabolic band with as many holes and the same conductivity or Seebeck coefficient. Those are of the holes alone, and count the undoped crystal's own among them.", "While one sign of carrier conducts, the coefficient depends on how the relaxation time changes with energy, and not on its length. The second set of values has scattering in proportion to the density of states, which in doped crystals missed measurements by more, nearly always falling short, and sometimes had the wrong sign.", "Doping only moves the Fermi level in the static crystal's bands, which is crude at 10²¹ per cm³. Phonon drag and polarons are left out, and whether the crystal can be so doped or so heated isn't calculated.", "The remaining notes are on the crystal's structure and ground state.", "The gap in r²SCAN is typically 20 to 30% too narrow, by our tests."], "caution": "Some of these results are doubtful; see the notes after them.", "structure": {"cell": {"a": 3.935, "c": 7.887}, "sites": [["Ba", "1a", 0, 0, 0], ["Sr", "1b", 0.5, 0.5, 0.3329], ["Ti", "1a", 0, 0, 0.5777], ["Ti", "1b", 0.5, 0.5, 0.743], ["N", "1a", 0, 0, 0.3464], ["N", "1b", 0.5, 0.5, 0.973], ["N", "2c", 0.5, 0, 0.6579]], "relaxed_in": "r²SCAN", "starting_structure": "a calculated one from the Open Quantum Materials Database"}, "values": {"net_doping_per_cm3": [1e+18, 1e+19, 1e+20, 1e+21], "seebeck_coefficient_microvolt_per_K": {"300 K": [666, 468, 278, 122], "600 K": [768, 570, 373, 184], "900 K": [563, 608, 413, 217]}, "seebeck_coefficient_with_scattering_by_density_of_states_microvolt_per_K": {"300 K": [588, 391, 207, 89], "600 K": [712, 516, 322, 157], "900 K": [-333, 537, 382, 199]}, "seebeck_coefficient_by_axis_microvolt_per_K": {"a": {"300 K": [666, 468, 278, 123], "600 K": [769, 571, 374, 185], "900 K": [562, 609, 414, 218]}, "c": {"300 K": [672, 474, 274, 67], "600 K": [711, 512, 313, 108], "900 K": [732, 539, 340, 140]}}, "conductivity_over_relaxation_time_1e18_per_ohm_m_s": {"300 K": [0.021, 0.21, 2.1, 23], "600 K": [0.023, 0.23, 2.3, 24], "900 K": [0.03, 0.24, 2.4, 25]}, "conductivity_over_relaxation_time_by_axis_1e18_per_ohm_m_s": {"a": {"300 K": [0.031, 0.31, 3.1, 34], "600 K": [0.034, 0.34, 3.4, 36], "900 K": [0.045, 0.36, 3.6, 36]}, "c": {"300 K": [0.0013, 0.013, 0.14, 1.3], "600 K": [0.0011, 0.011, 0.11, 0.93], "900 K": [0.00092, 0.0087, 0.085, 0.71]}}, "undoped_seebeck_coefficient_microvolt_per_K": {"600 K": -487, "900 K": -279}, "undoped_seebeck_coefficient_with_scattering_by_density_of_states_microvolt_per_K": {"600 K": -925, "900 K": -623}, "undoped_seebeck_coefficient_by_axis_microvolt_per_K": {"a": {"600 K": -494, "900 K": -283}, "c": {"600 K": 1170, "900 K": 850}}, "undoped_conductivity_over_relaxation_time_1e18_per_ohm_m_s": {"600 K": 0.00044, "900 K": 0.025}, "undoped_conductivity_over_relaxation_time_by_axis_1e18_per_ohm_m_s": {"a": {"600 K": 0.00066, "900 K": 0.037}, "c": {"600 K": 5.1e-06, "900 K": 0.00022}}, "undoped_carriers_of_each_sign_per_cm3": {"600 K": 4400000000000000.0, "900 K": 2.6e+17}, "fermi_level_below_the_valence_band_top_eV": {"300 K": [-0.13, -0.07, 0.0, 0.1], "600 K": [-0.32, -0.2, -0.07, 0.07], "900 K": [-0.52, -0.35, -0.17, 0.04]}, "conductivity_mass_in_electron_masses": {"300 K": [1.3, 1.3, 1.3, 1.2], "600 K": [1.2, 1.2, 1.2, 1.2], "900 K": [1.2, 1.2, 1.2, 1.1]}, "seebeck_mass_in_electron_masses": {"300 K": [3.8, 3.8, 4.0, 4.6], "600 K": [4.2, 4.2, 4.2, 4.2], "900 K": [3.9, 3.9, 3.8, 3.7]}, "highest_power_factor_over_relaxation_time_1e10_W_per_m_K2_s": {"300 K": 34, "600 K": 82, "900 K": 120}, "doping_at_that_power_factor_per_cm3": {"300 K": 1e+21, "600 K": 1e+21, "900 K": 1e+21}, "seebeck_coefficient_at_that_power_factor_microvolt_per_K": {"300 K": 122, "600 K": 184, "900 K": 217}, "gap_of_these_bands_eV": 1.09}, "ground_state": {"method": "r²SCAN", "program": "dft", "energy_above_hull_meV_per_atom": 14, "magnetic_order": "none"}, "notes_on_the_results": {"notes": ["The undoped crystal's own electrons and holes change the coefficient by 10 μV/K or more up to 10¹⁸ per cm³ at 900 K, and the second set's often at heavier doping and lower temperature too. Those values hang on the gap, and on giving electrons and holes the same relaxation time. r²SCAN usually makes a gap too narrow. HSE06 gives these bands a gap of 1.83 eV.", "The bands have a gap of 1.09 eV, against a gap of 1.12 eV without spin–orbit coupling.", "Within 0.3 eV of their top, the valence bands have maxima at M (one valley), at M (one valley, 0.05 eV lower), at Z (one valley, 0.07 eV lower) and at Z (one valley, 0.14 eV lower). Valleys with a barrier of under 15 meV between them count as one.", "The undoped values hang on the gap, and the coefficient above all on the assumption that electrons and holes have the same relaxation time. At 600 K they hold only for a perfect crystal, since a real one's defects can outnumber so few carriers. At 600 K the coefficient can be tens of μV/K off, since the sums count no state over 18 kT from the Fermi level. At 300 K the gap is too wide for the sums to give them.", "The values without an axis are for grains of all orientations side by side. It can conduct under 5% as well along c as it does at best, so the coefficient there is of little use, and a few carriers of the other sign can set it.", "The highest power factor is sought among the dopings of 10¹⁷ to 10²¹ per cm³ that give the coefficient the carriers' own sign, and leave the Fermi level within 0.5 eV of the gap. At 300, 600 and 900 K it is still rising at one of those limits."]}, "run_times": {"this_property": ["r²SCAN+SOC single point with band energies, 3 runs (8 atoms, 64 k-points): from 11 s (bands at 126 k-points) to 15 s (bands at 168 k-points) on 16 vCPUs, summing to 40 s.", "BoltzTraP2, band interpolation and Boltzmann transport (8 atoms, 12 bands, 298 irreducible k-points): 6 s on 4 vCPUs (AMD EPYC).", "BoltzTraP2, band interpolation and search for valleys (8 atoms, 12 bands, 298 irreducible k-points): 3 s on 4 vCPUs (AMD EPYC).", "Together these used 11 vCPU-minutes."]}}